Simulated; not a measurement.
{"series": "Loss of L from GeF4L as a neutral molecule, in the gas", "what_changes": "the ligand L", "about": "These values are gathered from the members' own records, and the series may have further members that aren't given here. A pair of members is compared in the methods that have both. The methods disagree on it if two put it in opposite orders, each by more than any stated margin, and it's otherwise too close to tell if one is within that margin. Signs are counted likewise. A percentage is null where the mean size is within the margin. Agreement between methods doesn't show that they're right.", "quantities": [{"quantity": "the reaction's enthalpy at 298 K, in kJ/mol", "methods_and_checks": ["Single points, in Gaussian bases, on PBE0-D3(BJ) structures, with shared vibrational and spin–orbit terms. CCSD(T) is in a triple-zeta basis, with MP2's correction to quadruple zeta. A member may never have been made. The check that follows covers only the members that are marked as within it. On 25 measured binding enthalpies of neutral ligands (mostly CO on transition metals, and amines and ethers on group 13), ωB97M-V is off by a mean of 13 kJ/mol (12%), and misses the marks that were set beforehand."], "members": [{"member": "GeF4(C2H4) (L = C2H4, ethylene)", "note": "In the lowest form found, C2H4 is only loosely held, over 1.3 times the sum of the covalent radii from the centre.", "ωB97M-V": 9.7, "PBE0-D3(BJ)": 8.8, "r²SCAN-D4": 11.1, "ωB97M(2)": 7.8, "CCSD(T)": 7.5}, {"member": "GeF4(CO) (L = CO, carbonyl)", "note": "In the lowest form found, CO is only loosely held, over 1.3 times the sum of the covalent radii from the centre.", "ωB97M-V": 6.7, "PBE0-D3(BJ)": 6.3, "r²SCAN-D4": 6.3, "ωB97M(2)": 5.7, "CCSD(T)": 4.9}, {"member": "GeF4(PH3) (L = PH3, phosphine)", "ωB97M-V": 7.9, "PBE0-D3(BJ)": 13.3, "r²SCAN-D4": 14.9, "ωB97M(2)": 5.7, "CCSD(T)": 0.8}, {"member": "GeF4(PMe3) (L = PMe3, trimethylphosphine)", "ωB97M-V": 76.0, "PBE0-D3(BJ)": 85.5, "r²SCAN-D4": 89.6, "ωB97M(2)": 72.4, "CCSD(T)": 66.2}, {"member": "GeF4(AsH3) (L = AsH3, arsine)", "note": "In the lowest form found, AsH3 is only loosely held, over 1.3 times the sum of the covalent radii from the centre.", "ωB97M-V": 6.9, "PBE0-D3(BJ)": 7.0, "r²SCAN-D4": 6.8, "ωB97M(2)": 5.5, "CCSD(T)": 4.5}, {"member": "GeF4(NH3) (L = NH3, ammine)", "ωB97M-V": 70.1, "PBE0-D3(BJ)": 70.3, "r²SCAN-D4": 75.7, "ωB97M(2)": 67.5, "CCSD(T)": 65.4}, {"member": "GeF4(NH2Me) (L = NH2Me, methylamine)", "ωB97M-V": 87.5, "PBE0-D3(BJ)": 85.9, "r²SCAN-D4": 93.1, "ωB97M(2)": 85.7, "CCSD(T)": 84.6}, {"member": "GeF4(NHMe2) (L = NHMe2, dimethylamine)", "ωB97M-V": 94.5, "PBE0-D3(BJ)": 90.0, "r²SCAN-D4": 98.8, "ωB97M(2)": 93.5, "CCSD(T)": 93.6}, {"member": "GeF4(NMe3) (L = NMe3, trimethylamine)", "ωB97M-V": 94.1, "PBE0-D3(BJ)": 86.1, "r²SCAN-D4": 96.6, "ωB97M(2)": 93.6, "CCSD(T)": 94.6}, {"member": "GeF4(py) (L = py, pyridine)", "ωB97M-V": 77.1, "PBE0-D3(BJ)": 74.9, "r²SCAN-D4": 82.2, "ωB97M(2)": 75.3, "CCSD(T)": 73.7}, {"member": "GeF4(NCMe) (L = NCMe, acetonitrile)", "ωB97M-V": 28.6, "PBE0-D3(BJ)": 27.2, "r²SCAN-D4": 31.2, "ωB97M(2)": 26.0, "CCSD(T)": 24.2}, {"member": "GeF4(OH2) (L = OH2, aqua)", "ωB97M-V": 31.0, "PBE0-D3(BJ)": 27.3, "r²SCAN-D4": 34.6, "ωB97M(2)": 27.0, "CCSD(T)": 24.4}, {"member": "GeF4(OMe2) (L = OMe2, dimethyl ether)", "ωB97M-V": 45.4, "PBE0-D3(BJ)": 36.5, "r²SCAN-D4": 46.5, "ωB97M(2)": 43.1, "CCSD(T)": 43.1}, {"member": "GeF4(thf) (L = thf, tetrahydrofuran)", "ωB97M-V": 58.0, "PBE0-D3(BJ)": 48.9, "r²SCAN-D4": 59.6, "ωB97M(2)": 55.4, "CCSD(T)": 55.1}, {"member": "GeF4(SMe2) (L = SMe2, dimethyl sulfide)", "ωB97M-V": 43.9, "PBE0-D3(BJ)": 46.8, "r²SCAN-D4": 54.0, "ωB97M(2)": 40.2, "CCSD(T)": 35.5}], "agreement": {"margin": 4.0, "all methods": {"on_each_member's_sign": {"agree": 14, "disagree": 0, "too_close_to_tell": 1}, "on_each_pair's_order": {"agree": 90, "disagree": 4, "too_close_to_tell": 11}}, "PBE0-D3(BJ) against ωB97M-V": {"on_each_member's_sign": {"agree": 15, "disagree": 0}, "on_each_pair's_order": {"agree": 91, "disagree": 0, "too_close_to_tell": 14}, "mean_difference": -1.51, "mean_absolute_difference_as_percent_of_the_mean_size": 8.0, "mean_absolute_difference_in_changes_between_members_as_percent_of_their_mean_size": 15.0}, "r²SCAN-D4 against ωB97M-V": {"on_each_member's_sign": {"agree": 15, "disagree": 0}, "on_each_pair's_order": {"agree": 93, "disagree": 0, "too_close_to_tell": 12}, "mean_difference": 4.24, "mean_absolute_difference_as_percent_of_the_mean_size": 8.8, "mean_absolute_difference_in_changes_between_members_as_percent_of_their_mean_size": 11.0}, "ωB97M(2) against ωB97M-V": {"on_each_member's_sign": {"agree": 15, "disagree": 0}, "on_each_pair's_order": {"agree": 95, "disagree": 0, "too_close_to_tell": 10}, "mean_difference": -2.2, "mean_absolute_difference_as_percent_of_the_mean_size": 4.5, "mean_absolute_difference_in_changes_between_members_as_percent_of_their_mean_size": 3.1}, "CCSD(T) against ωB97M-V": {"on_each_member's_sign": {"agree": 14, "disagree": 0, "too_close_to_tell": 1}, "on_each_pair's_order": {"agree": 94, "disagree": 0, "too_close_to_tell": 11}, "mean_difference": -3.95, "mean_absolute_difference_as_percent_of_the_mean_size": 8.2, "mean_absolute_difference_in_changes_between_members_as_percent_of_their_mean_size": 8.5}}}, {"quantity": "the length of the bond that breaks, in Å", "methods_and_checks": ["Relaxed in PBE0-D3(BJ), in the DFT code. On 33 measured gas-phase bond lengths, PBE0-D3(BJ) is off by a mean of 0.009 Å (0.5%), and passes the marks that were set beforehand."], "members": [{"member": "GeF4(PH3) (L = PH3, phosphine)", "PBE0-D3(BJ)": 2.717}, {"member": "GeF4(PMe3) (L = PMe3, trimethylphosphine)", "PBE0-D3(BJ)": 2.422}, {"member": "GeF4(NH3) (L = NH3, ammine)", "PBE0-D3(BJ)": 2.115}, {"member": "GeF4(NH2Me) (L = NH2Me, methylamine)", "PBE0-D3(BJ)": 2.096}, {"member": "GeF4(NHMe2) (L = NHMe2, dimethylamine)", "PBE0-D3(BJ)": 2.104}, {"member": "GeF4(NMe3) (L = NMe3, trimethylamine)", "PBE0-D3(BJ)": 2.131}, {"member": "GeF4(py) (L = py, pyridine)", "PBE0-D3(BJ)": 2.116}, {"member": "GeF4(NCMe) (L = NCMe, acetonitrile)", "PBE0-D3(BJ)": 2.288}, {"member": "GeF4(OH2) (L = OH2, aqua)", "PBE0-D3(BJ)": 2.259}, {"member": "GeF4(OMe2) (L = OMe2, dimethyl ether)", "PBE0-D3(BJ)": 2.201}, {"member": "GeF4(thf) (L = thf, tetrahydrofuran)", "PBE0-D3(BJ)": 2.112}, {"member": "GeF4(SMe2) (L = SMe2, dimethyl sulfide)", "PBE0-D3(BJ)": 2.535}]}]}